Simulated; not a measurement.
{"formula": "Cu3Mn3O8", "space_group": "P4_32_12", "property": "relaxed structure and formation energy", "method": {"name": "r²SCAN+U (U = 3 eV on Cu and 1.7 eV on Mn)", "program": "dft", "known_error": "On oxides, oxysalts and halides of mono- and divalent Cu in our tests, each left out of the fit of its elements' energies, it missed measured formation enthalpies by 0.02 eV per atom on average. Its competing phases and elements may have used any of our builds. Put on one zero, their energies agreed within 0.13 meV per atom in nine of ten, but about one magnetic run in fifty ended in another state."}, "notes": ["A learned potential took the relaxation's first steps, and DFT finished it. No distortion of lower symmetry was looked for, except any that an order of spins or orbitals brings, so the crystal may be unstable against one.", "The hull is built from a list of measured and predicted phases of these elements, in the same method. Most of those were relaxed by a learned potential and then loosely by DFT, which in a few left the potential's cell as it was.", "The energies of the metals with a U, and of O₂, F₂ and Cl₂, each have a shift that is fitted to measured formation enthalpies.", "A label such as Cu1 counts that element's sites, in the structure's order.", "The formation energy is relative to Cu's fitted energy, Mn's fitted energy and O₂'s fitted energy.", "In our tests on ten oxides and oxychlorides of divalent Cu, the gap in r²SCAN with a U missed measured ones by 0.4 eV on average, and was from 1.0 too narrow to 0.4 too wide.", "r²SCAN+U can choose the wrong magnetic order, or give one to a crystal that really has none.", "Where Cu is beyond divalent, the gap and the moments can be false: r²SCAN with a U gave both to LaCuO₃, whose films are paramagnetic metals (Wang et al., arXiv:2504.07369, 2025).", "With a U, an order of the d orbitals can distort a crystal far more than it really does."], "caution": "Some of these results are doubtful; see the notes after them.", "structure": {"cell": {"a": 8.384, "c": 8.138}, "sites": [["Cu", "4a", 0.1202, 0.1202, 0], ["Cu", "8b", 0.0046, 0.7583, 0.8636], ["Mn", "4a", 0.6333, 0.6333, 0], ["Mn", "8b", 0.1179, 0.3741, 0.7474], ["O", "8b", 0.0953, 0.143, 0.7591], ["O", "8b", 0.1, 0.3781, 0.9773], ["O", "8b", 0.1165, 0.6359, 0.2587], ["O", "8b", 0.1321, 0.8436, 0.4849]], "relaxed_in": "r²SCAN+U (U = 3 eV on Cu and 1.7 eV on Mn)", "before_relaxation": {"source": "a calculated one from the Materials Project", "space_group": "P4_332", "cell": {"a": 8.454}, "sites": [["Cu", "4a", 0.125, 0.125, 0.125], ["Cu", "8c", 0.5071, 0.5071, 0.5071], ["Mn", "12d", 0.125, 0.6206, 0.6294], ["O", "8c", 0.367, 0.367, 0.367], ["O", "24e", 0.1039, 0.8772, 0.1102]]}}, "values": {"formation_energy_eV_per_atom": -1.454, "energy_above_hull_meV_per_atom": 9, "band_gap_eV": 0.42, "gap_is_direct": false, "least_direct_gap_eV": 0.45, "density_g_per_cm3": 5.61, "volume_Å3_per_atom": 10.21, "magnetic_order": "ferrimagnetic", "kind_of_order_is_decided_in_this_method": true, "net_moment_μB_per_formula_unit": 8.0, "dimensions_of_bonding": 3, "is_polar": false, "nearest_neighbours_Å": {"Mn–O": 1.88, "Cu–O": 1.98}, "neighbours": {"Cu1": "6 O (2 at 1.98, 2 at 2.14 and 2 at 2.18 Å) [CuO₆ octahedron, angles 77 to 106°]", "Cu2": "4 O at 1.99 to 2.05 Å [CuO₄ tetrahedron, angles 103 to 116°]", "Mn1 and Mn2": "6 O at 1.88 to 1.97 Å [MnO₆ octahedron, angles 82 to 98°]", "O1, O2 and O4": "2 Mn at 1.88 to 1.95 Å and 2 Cu at 1.98 to 2.18 Å", "O3": "3 Mn (1 at 1.94, 1 at 1.95 and 1 at 1.97 Å) and 1 Cu at 2.05 Å"}, "shortest_distances_of_other_pairs_Å": {"Mn–Mn": 2.89, "Cu–Mn": 2.94, "Cu–Cu": 3.3}, "lowest_mixture_of_other_formulas": [{"formula": "Mn5O8", "space_group": "C2/m", "share_of_atoms": 0.464, "formation_energy_eV_per_atom": -1.976, "structure_is_from": "the Materials Project"}, {"formula": "CuO", "space_group": "C2/c", "share_of_atoms": 0.429, "formation_energy_eV_per_atom": -0.813, "structure_is_from": "the Materials Project"}, {"formula": "MnO2", "space_group": "P4_2/mnm", "share_of_atoms": 0.107, "formation_energy_eV_per_atom": -1.836, "structure_is_from": "the Materials Project"}], "energy_above_that_mixture_meV_per_atom": 9}, "notes_on_the_results": {"notes": ["The crystal's relaxation began in space group P4_332 with 56 atoms in the primitive cell, and didn't keep that symmetry.", "Through its 6 O, Cu1 shares edges with 6 Mn, and corners with 6 Cu (Cu–O–Cu 109 to 113°). Through its 4 O, Cu2 shares corners with 3 Cu (Cu–O–Cu 109 to 113°) and 9 Mn. Through its 6 O, each Mn shares edges with 2 Cu and 4 Mn, and corners with 6 Cu.", "Another structure of this formula, one from the Materials Project in space group C2/m, lies 14 meV per atom above the crystal.", "Occupations of the d shells' natural orbitals, out of 1 for each spin, with U = 3 eV on Cu and 1.7 eV on Mn: Cu1, majority 1.00 × 3, 0.99 × 2 and minority 1.00 × 3, 0.99, 0.36; Cu2, majority 0.99 × 2, 0.98 × 3 and minority 0.98 × 2, 0.95, 0.94, 0.93; Mn2, majority 0.99 × 3, 0.55, 0.54 and minority 0.30, 0.29, 0.12, 0.11, 0.10; Mn1, majority 0.99 × 3, 0.55 × 2 and minority 0.30, 0.29, 0.12, 0.11, 0.10.", "The electrons with a U may settle in several states, and this is the lowest that a search found in this cell. The orbitals with a U have less symmetry than the starting structure, and the atoms were free to follow.", "The band gap is indirect, from Γ to a point near k = (0, 0, 0.2). At their nearest, the two edges' k-points lie 0.15 Å⁻¹ apart. Both edges of the gap belong to the majority spin. The least direct gap within one spin lies at Γ. Here k is in the reciprocal axes of the conventional cell."]}, "run_times": {"relaxation_and_ground_state": ["The learned potential PET-OMat, first guess at the structure, which DFT may not use (56 atoms): 8 s on 4 vCPUs (Intel Xeon).", "r²SCAN+U single point (56 atoms, 3×3×3 k-mesh, spin-polarised): 3.4 min on 4 vCPUs (Intel Xeon 6975P-C).", "r²SCAN+U search for the lowest filling of the orbitals, 2 runs (56 atoms, 4 k-points, spin-polarised, light settings): 77 s to 8.0 min each on 16 vCPUs (AMD EPYC).", "r²SCAN+U search for the lowest filling of the orbitals (56 atoms, 4 k-points, spin-polarised, light settings): 40 s on 4 vCPUs (AMD EPYC).", "r²SCAN+U single point, 12 runs (spin-polarised): from 69 s (56 atoms, 3×3×3 k-mesh, light settings) to 12 min (112 atoms, 16 k-points, light settings) on 4 vCPUs, summing to 37 min.", "r²SCAN+U single point, 6 runs (spin-polarised): from 24 s (56 atoms, 3×3×3 k-mesh) to 2.6 min (112 atoms, 16 k-points, light settings) on 16 vCPUs (AMD EPYC), summing to 8.3 min.", "r²SCAN+U single point (112 atoms, 16 k-points, spin-polarised, light settings): 8 s on one H100 GPU.", "r²SCAN+U relaxation, 2 runs (56 atoms, spin-polarised): 11 min (36 k-points, 3 steps) and 23 min (32 k-points, 9 steps) on 4 vCPUs.", "r²SCAN+U relaxation, 2 runs (56 atoms, 36 k-points, spin-polarised): 85 s (8 steps) and 99 s (9 steps) on 16 vCPUs (AMD EPYC).", "r²SCAN+U relaxation, 2 runs (56 atoms, 5×5×5 k-mesh, spin-polarised, 2 steps): 7 to 8 s each on one H100 GPU.", "r²SCAN+U single point, 90 runs (light settings): from 22 s (56 atoms, 36 k-points) to 3.1 min (112 atoms, 18 k-points, spin-polarised) on 16 vCPUs (AMD EPYC), summing to 1.8 h.", "r²SCAN+U single point with band energies, 2 runs (56 atoms, 5×5×5 k-mesh, spin-polarised): 78 s (bands at 14 k-points) and 3.1 min (bands at 47 k-points) on 16 vCPUs.", "Together these used 41 vCPU-hours and 23 s of an H100."]}}